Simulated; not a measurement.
{"formula": "SnO2", "space_group": "P4_2/mnm", "property": "point defect", "of": {"defect": "interstitial H"}, "method": {"name": "HSE06 supercell at one k-point, with the atoms relaxed from where r²SCAN left them after a search in PBEsol, and corrected for its size, with r²SCAN's changes of energy in a larger supercell of 144 atoms", "program": "VASP 6.6.1, with our DFT code for the band gap and the permittivities, and pydefect 0.10.1 for the correction", "known_error": "Hydrogen's levels were 0.09 eV from measured ones on average in eight semiconductors; those tests had no larger supercell and no relaxation in the hybrid."}, "notes": ["Charges from +1 to −1 were calculated, in a supercell of 72 atoms whose images lie 9.5 Å apart. There, at one mean-value k-point, away from Γ, VASP relaxed ten defect structures with PBEsol, and then, with r²SCAN, the best at each charge that the defect held. A relaxation stops, often at its first step in the second functional, once it is predicted to gain under 4 meV more in the first or 8 meV in the second, and that gain is counted. One that runs out of steps may have up to 50 meV left. The size correction (after Kumagai and Oba) uses a static permittivity of 9.6 to 11.9 by axis.", "Only the nearest neighbours are listed, so longer bonds may be left out.", "The remaining notes are on the crystal's structure and ground state.", "The gap of an oxide of Zn, Cd, In or tetravalent Sn in r²SCAN is often half the real one."], "caution": "Some of these results are doubtful; see the notes after them.", "values": {"host_band_gap_eV": 2.84, "stable_charges": [1, 0], "transition_levels": [{"charges": "+1/0", "above_valence_band_eV": 2.81, "below_conduction_band_eV": 0.03, "kind": "shallow donor"}]}, "structure": {"cell": {"a": 4.76, "c": 3.201}, "sites": [["Sn", "2a", 0, 0, 0], ["O", "4f", 0.3059, 0.3059, 0]], "relaxed_in": "r²SCAN", "starting_structure": "a measured one from the Crystallography Open Database"}, "ground_state": {"method": "r²SCAN", "program": "our DFT code", "energy_above_hull_meV_per_atom": 0, "magnetic_order": "none"}, "notes_on_the_results": {"notes": ["VASP then relaxed the perfect cell and two of the defect's structures in HSE06, on the same lattice. The perfect cell's atoms hardly moved. The valence-band top is the perfect cell's highest level, moved by r²SCAN's step from its k-point to the true top, and the gap of 2.8 eV is HSE06's by our DFT code. These values leave out spin–orbit coupling, which hardly changes the ground state's gap.", "With r²SCAN, VASP also relaxed the states that are stable or nearly so in a larger supercell, of 144 atoms whose images lie 13.5 Å apart, and corrected them likewise. That changed their energies by 0.00 eV at +1. HSE06 wasn't run in that cell, and its energies at those charges are given the same changes.", "As the Fermi level rises through the gap, the defect's charge goes from +1 to 0. (+1/0) is shallow: no deeper state of its electron was found, and a hydrogen-like model with a calculated band mass of 0.22 free-electron masses binds it by roughly 0.025 eV. No negative state was found to be stable in the gap.", "Counting from the valence-band top, the study from r²SCAN's energies, in the same gap, has (+1/0) shallow, about 0.025 eV from the conduction-band bottom by a hydrogen-like model.", "At a charge of +1, it has 1 O at 0.99 Å.", "In HSE06 some of the charge is in a band at a charge of 0, so that state is left out.", "The defect's own relaxation in HSE06 gained 0.02 eV at +1.", "From H₂ gas at 1000 K and 1 bar, whatever else that would form, H⁺ costs −1.95 eV with the Fermi level at the valence-band top.", "These further numbers aren't settled. A state at a charge of 0 isn't counted, since some of the charge is in a band. If it is counted, then by HSE06's own states, at +1 and 0, (+1/0) lies 0.67 eV inside the conduction band. The energy of so spread an electron depends on the cell. At its one k-point, the perfect crystal's lowest empty level lies 1.02 eV above the conduction-band bottom, and the electron gains up to 0.15 eV by exchange with itself.", "A shallow level's depth isn't the hybrid's own, since the model takes its mass and permittivity from the study in r²SCAN. HSE06 often makes so wide a gap too narrow, by a few tenths of an eV or, in the widest, by over 2 eV, so levels may lie further from one edge or both than is given, and one just inside the true gap may be missed."]}, "run_times": {"this_property": ["Our DFT code, r²SCAN single point (6 atoms, 175 k-points): 2 s on 4 vCPUs (AMD EPYC).", "Our DFT code, HSE06 single point (6 atoms, 175 k-points): 9 s on 16 vCPUs (AMD EPYC).", "Our DFT code, r²SCAN single point with band energies (6 atoms, 250 k-points, bands at 4 k-points): 5 s on 4 vCPUs (AMD EPYC).", "Our DFT code, r²SCAN DFPT Γ-point phonons, permittivity and Born charges with their ground state (6 atoms, 192 k-points, further k-points of its own for the field's response): 4 s on one H100 GPU.", "pydefect, finite-size charge corrections, 12 runs: 2 to 3 s each on 4 vCPUs, summing to 26 s.", "Its runs, timed or not, include those on the perfect crystal, and the semilocal search for the defect's structures."]}}